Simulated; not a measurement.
{"formula": "Rb2In2Sb2O", "space_group": "C2/m", "property": "orbital make-up of the electronic states", "method": {"name": "r²SCAN+rVV10, with Löwdin's projections of the states", "program": "our DFT code", "known_error": "In our tests on 61 crystals, our DFT code and VASP agreed within 0.05 eV on a centre and 1 point on a share nine times in ten, but another choice of orbitals often changes a share by 10 to 60% of itself, and typically moves a centre by 0.1 eV, or by 0.3 for an early metal's d and 0.7 for a metal's p."}, "notes": ["Our DFT code projects the states on free atoms' orbitals, made orthogonal by Löwdin's method, and our own script averages over energy, so counts and shares are approximate.", "A shell's centre is the mean energy of the middle 80% of its filled states, over all its element's atoms, and its marks are the means around their 10% and 90% points. Its count includes its share of the bonds, so a formally empty shell has one too.", "What a shell has below the lowest energy that is counted, as in the 2s bands of N, O and F, is left out, so its count can be short.", "Energies are from the valence-band top, and states are counted down to −12 eV, or −17 for Rb 4p, In 5s and Sb 5s. A shell may have gaps between its marks, so its centre is a mean and needn't be a level. Weight in a distant band can pull a mark far out, and the centre too.", "The shares of the highest filled and the lowest empty state are means over any states that are degenerate with them. Those within 0.3 eV can differ, since a flatter band nearby can outweigh that state.", "The rest of the states lies in shells that aren't named, such as most elements' outer s, or in no orbital, as between the atoms. Most metals' empty p shells aren't projected on, so their neighbours' counts and shares take in part of that weight.", "These states are calculated without spin–orbit coupling, which would split In 5p, Rb 4p and Sb 5p.", "The remaining notes are on the crystal's structure and ground state.", "The gap of an oxide of Zn, Cd, In or tetravalent Sn in r²SCAN+rVV10 is often half the real one.", "With spin–orbit coupling a gap in r²SCAN+rVV10 is usually too narrow, so it needn't be nearer the real one than the gap without."], "values": {"filled_shells": {"Rb 4p": {"electrons_per_atom": 6.0, "centre_eV": -11.5, "lower_mark_eV": -11.6, "upper_mark_eV": -11.4}, "In 5s": {"electrons_per_atom": 1.0, "centre_eV": -5.42, "lower_mark_eV": -9.4, "upper_mark_eV": -2.7}, "In 5p": {"electrons_per_atom": 1.6, "centre_eV": -3.72, "lower_mark_eV": -9.3, "upper_mark_eV": -1.0}, "Sb 5s": {"electrons_per_atom": 1.6, "centre_eV": -8.39, "lower_mark_eV": -9.9, "upper_mark_eV": -4.1}, "Sb 5p": {"electrons_per_atom": 3.8, "centre_eV": -1.64, "lower_mark_eV": -4.3, "upper_mark_eV": -0.4}, "O 2p": {"electrons_per_atom": 5.1, "centre_eV": -2.91, "lower_mark_eV": -5.5, "upper_mark_eV": -1.4}}, "shares_within_0.3_eV_of_the_valence_band_top_percent": {"Sb 5p": 83, "In 5p": 9, "O 2p": 4, "Sb 5s": 1, "the rest": 3}, "shares_within_0.3_eV_of_the_conduction_band_bottom_percent": {"In 5s": 40, "Sb 5p": 38, "In 5p": 8, "Sb 5s": 4, "the rest": 10}, "shares_of_the_highest_filled_state_percent": {"Sb 5p": 83, "In 5p": 10, "O 2p": 5, "the rest": 2}, "shares_of_the_lowest_empty_state_percent": {"In 5s": 43, "Sb 5p": 36, "In 5p": 6, "Sb 5s": 5, "the rest": 10}}, "structure": {"cell": {"a": 13.444, "b": 4.54, "c": 8.191, "beta": 121.15}, "sites": [["Rb", "4i", 0.4557, 0, 0.7126], ["In", "4i", 0.1727, 0, 0.0678], ["Sb", "4i", 0.1909, 0, 0.7254], ["O", "2a", 0, 0, 0]], "relaxed_in": "r²SCAN+rVV10", "starting_structure": "a calculated one from the Alexandria database"}, "ground_state": {"method": "r²SCAN+rVV10", "program": "our DFT code", "energy_above_hull_meV_per_atom": 26, "magnetic_order": "none"}, "notes_on_the_results": {"notes": ["The highest energy at which Rb 4p holds most of the states is −11.33 eV, and the next band begins 1.40 eV above that."]}, "run_times": {"this_property": ["Our DFT code, r²SCAN+rVV10 single point with density of states (7 atoms, 8×8×8 k-mesh, 14×14×14 k-mesh for the density of states): 92 s on 16 vCPUs (Intel Xeon)."]}}